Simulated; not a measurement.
{"formula": "BaGe2O5", "space_group": "Cmce", "property": "surface energy and band edges", "of": {"face": "(0 0 1)", "termination": "Ba, with 2 O at 0.19 Å beneath it as cut"}, "method": {"name": "r²SCAN on a slab, with HSE06 for the band edges that are marked so", "program": "dft", "known_error": "In our tests on ten faces, ionisation energies were on average 0.4 eV off in HSE06 and 0.8 in r²SCAN, and up to 1.1 and 1.7 too low (MgO), and seven faces' affinities 0.3 and 0.4 eV off on average, and up to 0.9 and 1.2; the surface energy is untested."}, "notes": ["Those differ slightly, which adds to the error of any difference between the runs, and can by itself fail a check.", "The cut breaks 21.9 Ba–O (2.93 to 3.10 Å) bonds per nm², for the two new faces together.", "The slab is bare and stoichiometric. A learned potential (PET-OMat) chose its cut and starting positions, from which r²SCAN relaxed it, with its middle held. A reconstruction may have been missed.", "The remaining notes are on the crystal's structure and ground state.", "The measured crystal that matches it was made under high pressure, and may be only metastable at normal pressure.", "The gap in r²SCAN is typically 20 to 30% too narrow, by our tests."], "values": {"surface_energy_J_per_m2": 0.36, "ionisation_energy_eV": 4.99, "electron_affinity_eV": 2.21, "ionisation_energy_hse06_eV": 5.81, "electron_affinity_hse06_eV": 1.9, "gap_at_face_eV": 2.77, "tensile_surface_stress_averaged_over_directions_N_per_m": 0.3, "outer_atoms_move_out_from_slab_middle_A": {"Ba": -0.14}}, "structure": {"cell": {"a": 5.546, "b": 9.874, "c": 14.359}, "sites": [["Ba", "8f", 0, 0.1629, 0.0806], ["Ge", "8f", 0, -0.0041, 0.359], ["Ge", "8f", 0, 0.1721, 0.8176], ["O", "8e", 0.25, 0.2536, 0.25], ["O", "8f", 0, -0.0055, 0.2386], ["O", "8f", 0, 0.1676, 0.3989], ["O", "16g", 0.2437, 0.0903, 0.9063]], "relaxed_in": "r²SCAN", "starting_structure": "a measured one from the Crystallography Open Database", "slab": {"atoms": 64, "thickness_A": 28.7, "surface_cell": {"a": 5.55, "b": 5.66, "gamma": 60.7}}}, "ground_state": {"method": "r²SCAN", "program": "dft", "energy_above_hull_meV_per_atom": 29, "magnetic_order": "none"}, "run_times": {"this_property": ["The learned potential PET-OMat, first guess at the structure, which DFT may not use (32 atoms): 15 s on 4 vCPUs (AMD EPYC).", "The learned potential PET-OMat, screening and relaxations of candidate slabs, 3 runs: from 12 s (at most 128 atoms) to 8.4 min (at most 128 atoms, 12 faces) on 16 vCPUs, summing to 13 min.", "r²SCAN relaxation in a fixed cell, 4 runs (cell with vacuum): from 8 s (32 atoms, 9 k-points, 5 steps) to 3.3 min (256 atoms, 2 k-points, 6 steps) on 16 vCPUs (AMD EPYC), summing to 5.5 min.", "r²SCAN single point, 4 runs (32 atoms): from 15 s (32 k-points) to 35 s (60 k-points) on 4 vCPUs, summing to 90 s.", "r²SCAN single point, 4 runs (cell with vacuum): from 16 s (64 atoms, 16 k-points) to 3.8 min (256 atoms, 6 k-points) on 16 vCPUs (AMD EPYC), summing to 6.8 min.", "r²SCAN single point with band energies, 2 runs (cell with vacuum): 38 s (64 atoms, 16 k-points, bands at 24 k-points) and 9.8 min (256 atoms, 6 k-points, bands at 14 k-points) on 16 vCPUs (AMD EPYC).", "r²SCAN single point with band energies (32 atoms, 32 k-points, bands at 1 k-point): 18 s on 4 vCPUs (AMD EPYC).", "HSE06 single point (32 atoms, 32 k-points): 29 s on 16 vCPUs (AMD EPYC).", "HSE06 single point (32 atoms, 9 k-points, cell with vacuum): 2.4 min on 16 vCPUs (AMD EPYC).", "HSE06 single point (160 atoms, 2 k-points, cell with vacuum): 4.7 h on 32 vCPUs (AMD EPYC).", "Together these used 162 vCPU-hours.", "These runs were for 2 cuts of its faces together."]}}